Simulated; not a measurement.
{"formula": "YPO4", "space_group": "I4_1/amd", "property": "relaxed structure and ground state", "method": {"name": "rVV10", "program": "VASP 6.6.1", "in_general": "The crystal is relaxed with density functional theory in VASP, a plane-wave PAW code, using rVV10, a nonlocal van der Waals functional, with spin. DFT starts from a learned potential's guess (PET-MAD or PET-OMat) where that lies near the starting structure, and from the starting structure too where the guess goes far. A few collinear magnetic orders are tried wherever a moment survives, and the relaxation keeps the starting symmetry unless such an order lowers it. All this is at 0 K, for perfectly ordered crystals, without zero-point energy, spin–orbit coupling or a Hubbard U. VASP gives the energies, forces and stresses, and our own optimiser moves the atoms and the cell, with the stress corrected for the finite cutoff."}, "structure": {"origin_choice": 2, "cell": {"a": 6.944, "c": 6.101}, "sites": [["Y", "4a", 0, 0.75, 0.125], ["P", "4b", 0, 0.25, 0.375], ["O", "16h", 0, 0.0746, 0.2152]], "relaxed_in": "rVV10", "starting_structure": "a measured one from the Crystallography Open Database", "before_relaxation": {"space_group": "I4_1/amd", "origin_choice": 2, "cell": {"a": 6.882, "c": 6.018}, "sites": [["Y", "4a", 0, 0.75, 0.125], ["P", "4b", 0, 0.25, 0.375], ["O", "16h", 0, 0.0749, 0.2147]]}}, "values": {"volume_Å3_per_atom": 12.26, "density_g_per_cm3": 4.15, "formation_energy_eV_per_atom": -3.159, "band_gap_eV": 5.69, "least_direct_gap_eV": 5.69, "magnetic_order": "none"}, "measured": ["Measured at an unlisted temperature: a = 6.882 Å and c = 6.018 Å (Milligan et al., Inorganica Chimica Acta 60, 39, 1982; COD 1530427). The relaxed volume is 3.2% larger. In the measured cell, the relaxed fractional coordinates put every atom within 0.01 Å of its measured place."], "notes_on_the_results": {"notes": ["Relaxed YPO₄: space group I4_1/amd, 12 atoms in the primitive cell, 12.26 Å³ per atom, 4.15 g/cm³", "Neighbours: Y has 8 O (4 at 2.32 and 4 at 2.41 Å) [distorted YO₈ triangular dodecahedron]. P has 4 O at 1.56 Å. O has 1 P at 1.56 Å and 2 Y at 2.32 and 2.41 Å. The shortest Y–Y distance is 3.79 Å.", "Formation energy: −3.159 eV per atom, from hcp Y (space group P6_3/mmc), black P (space group Cmce; measured enthalpies usually start from red P or else from white P, which lies higher) and O₂ molecules.", "Magnetism: no moments survive from a start with parallel spins.", "Band gap (rVV10): 5.69 eV, direct, at Γ."]}, "run_times": {"this_calculation": ["VASP, rVV10 single point, 2 runs (12 atoms): 67 s (32 k-points, spin-polarised, light settings) and 90 s (5×5×5 k-mesh) on 16 vCPUs.", "The learned potential PET-OMat, finite-difference Hessian to precondition DFT's relaxation (12 atoms): 9 s on 4 vCPUs (AMD EPYC).", "VASP, rVV10 relaxation (12 atoms, 32 k-points, 4 steps): 1.7 min on 16 vCPUs (Intel Xeon).", "VASP, rVV10 single point with band energies (12 atoms, 4×4×4 k-mesh, bands at 78 k-points): 1.7 min on 16 vCPUs (AMD EPYC).", "Together these used 97 vCPU-minutes."]}}